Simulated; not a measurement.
{"molecule": "Ni(CO)3(NMe3)", "what": "The cross section and rate for the ionisation of tricarbonyl(trimethylamine)nickel by electrons, with its polarisability, in the gas", "formula": "C6H9NNiO3", "ligands": {"CO": "carbonyl", "NMe3": "trimethylamine"}, "about": "Each species is calculated as one molecule in vacuum, in its lowest form found. Molecules are chosen to fill series, and some have never been made.", "series": ["The ions of M(CO)3(NMe3), in the gas", "The ions of Ni(CO)3L (L neutral), in the gas"], "method": {"structure": "The lowest form found of the neutral, a singlet, from starts that the learned potential OrbMol-v2 proposed. It was relaxed in ωB97X-D3(BJ), in PySCF.", "cross_section": "The binary-encounter-Bethe (BEB) model of Kim and Rudd (Phys. Rev. A 50, 3954), a formula with no fitted constant, on the binding and kinetic energies of Hartree–Fock orbitals from PySCF 2.15.1. Those are in def2-TZVP. The level with the largest share (93%) of the orbital that ωB97X-D3(BJ)'s ion lacks is moved to ωB97M-V's vertical ionisation energy, as is any that lies above that, and the others keep Hartree–Fock's energies, which are often too deep. The rates depend strongly on those levels, so they're rougher than the peak. It's the total over all the ions that a collision gives, but leaves out excitation followed by autoionisation. Orbitals of like energies are listed together. Atoms beyond Ne have that basis uncontracted, and SBKJC core potentials, after Huo and Kim (Chem. Phys. Lett. 319, 576). Ionisation from those cores is left out.", "on_G₀W₀'s_levels": "The same sum, on ωB97X-D3(BJ)'s orbitals in that basis, with their binding energies from PySCF's G₀W₀ (density-fitted, by analytic continuation), and with no level moved. Each estimates a band of the photoelectron spectrum, without spin–orbit coupling, though beyond about 20 eV a real band often breaks up into satellites. Levels that DFT puts deeper than 40 eV only keep DFT's energies, and are marked so. A level's make-up is Löwdin's, in the free atoms' orbitals.", "dipole_and_polarisability": "ωB97M-V without its VV10 term, in PySCF, with all electrons in x2c-TZVPPall and diffuse functions. The polarisability is the electronic part alone, from the dipole in small static fields."}, "checks_against_measurements": ["On 1 measured peak cross section of a transition metal's compound, BEB on Hartree–Fock's levels is off by 0.30 Å² (2.0%), but that is too few to judge. BEB on G₀W₀'s levels is off by 9.7%.", "The rates, and the cross sections away from the peak, aren't checked.", "On 23 measured first photoelectron bands of transition metals' compounds (mostly closed shells), G₀W₀ is off by a mean of 0.25 eV (2.6%) and at most 0.7 eV, which passes the limit of 5% that was set beforehand. Their deeper levels aren't checked.", "On 16 measured polarisabilities (of hydrides, halides, three metallocenes and OsO4), ωB97M-V is off by a mean of 0.31 Å³ (3.6%), which passes the limit of 6% that was set beforehand, as do its trends. It had no case like this one, so this counts as unchecked."], "doubts": ["Some of these results are doubtful; see the notes after them."], "vertical_ionisation_energy_eV": {"ωB97M-V": 7.19, "PBE0-D3(BJ)": 7.29, "r²SCAN-D4": 7.67, "B2GP-PLYP-D3(BJ)": 9.36}, "Hartree–Fock_orbitals_[binding_eV,kinetic_eV,electrons]": [[9.2, 150.2, 2, "moved to the ionisation energy"], [9.4, 162.8, 4], [11.4, 206.1, 4], [12.1, 82.9, 2], [14.3, 36.0, 4], [14.7, 29.5, 2], [15.6, 28.9, 4], [16.6, 74.2, 4], [16.9, 54.9, 12], [17.7, 47.3, 2], [17.9, 31.7, 4], [18.8, 32.3, 2], [21.5, 69.1, 6], [22.7, 38.5, 2], [26.5, 36.8, 4], [34.2, 46.3, 2], [40.6, 77.6, 6], [84.6, 125.7, 6], [130.5, 66.3, 2], [307.9, 436.1, 12], [424.4, 602.0, 2], [561.6, 794.4, 6]], "BEB_cross_section_Å²": {"8 eV": 0.0673, "10 eV": 0.294, "12 eV": 0.663, "15 eV": 1.48, "20 eV": 4.6, "30 eV": 11.1, "50 eV": 17.6, "70 eV": 19.9, "100 eV": 20.6, "200 eV": 17.9, "500 eV": 11.5, "1000 eV": 7.25}, "its_peak": {"eV": 96, "Å²": 20.6}, "BEB_rate_coefficient_for_Maxwellian_electrons_m³_per_s": {"kT = 2 eV": {"value": 4.2e-16, "with_the_methods'_highest_and_lowest_ionisation_energies": [2.4e-16, 4.2e-16]}, "kT = 3 eV": {"value": 2.8e-15, "with_the_methods'_highest_and_lowest_ionisation_energies": [2.1e-15, 2.8e-15]}, "kT = 5 eV": {"value": 1.8e-14, "with_the_methods'_highest_and_lowest_ionisation_energies": [1.6e-14, 1.8e-14]}, "kT = 10 eV": {"value": 1.1e-13, "with_the_methods'_highest_and_lowest_ionisation_energies": [1e-13, 1.1e-13]}}, "on_G₀W₀'s_levels": {"G₀W₀_levels_[binding_eV,kinetic_eV,electrons,make-up]": [[7.4, 154.0, 2, "54% Ni 3d"], [7.5, 171.1, 4, "64% Ni 3d"], [8.4, 203.4, 4, "86% Ni 3d"], [10.6, 81.6, 2, "41% N 2p, 25% Ni 3d"], [13.5, 36.5, 4, "51% C 2p, 30% H 1s"], [13.9, 30.3, 2, "57% C 2p, 41% H 1s"], [14.2, 77.6, 4, "31% C 2s, 25% C 2p"], [14.7, 30.0, 4, "58% C 2p, 34% H 1s"], [15.4, 54.6, 14, "60% O 2p, 30% C 2p"], [16.7, 32.6, 4, "49% C 2p, 22% H 1s"], [17.1, 33.1, 2, "42% C 2p, 20% N 2p"], [18.4, 71.9, 4, "55% O 2p, 20% O 2s"], [18.7, 59.4, 2, "35% O 2p, 27% C 2s"], [20.5, 39.4, 2, "36% H 1s, 24% C 2s"], [23.6, 37.9, 4, "47% C 2s, 30% H 1s"], [29.4, 47.2, 2, "43% N 2s, 26% C 2s"], [34.3, 78.7, 6, "58% O 2s"], [73.1, 125.6, 6, "99% Ni 3p", "DFT's"], [114.0, 66.1, 2, "97% Ni 3s", "DFT's"], [281.6, 435.5, 12, "99% C 1s", "DFT's"], [393.6, 601.5, 2, "100% N 1s", "DFT's"], [524.8, 793.7, 6, "100% O 1s", "DFT's"]], "BEB_cross_section_Å²": {"8 eV": 0.119, "10 eV": 0.723, "12 eV": 1.42, "15 eV": 2.69, "20 eV": 7.2, "30 eV": 14.8, "50 eV": 21.9, "70 eV": 24.2, "100 eV": 24.6, "200 eV": 21.2, "500 eV": 13.4, "1000 eV": 8.45}, "its_peak": {"eV": 90, "Å²": 24.7}, "BEB_rate_coefficient_for_Maxwellian_electrons_m³_per_s": {"kT = 2 eV": 8.4e-16, "kT = 3 eV": 5e-15, "kT = 5 eV": 2.9e-14, "kT = 10 eV": 1.5e-13}, "agreement": "Its first level, at 7.36 eV, is 2% above ωB97M-V's vertical ionisation energy without its spin–orbit shift. Its peak is 20% above that on Hartree–Fock's levels, and its rate at kT = 3 eV is 80% above theirs."}, "in_ωB97M-V": {"dipole_moment_D": 4.22, "mean_polarisability_Å³": 17.9}, "atoms_in_ωB97X-D3(BJ)_Å": "Ni 0.000 0.000 0.000; C -1.735 0.297 -0.408; O -2.821 0.522 -0.687; C 0.702 1.310 1.029; O 1.139 2.167 1.646; C 1.007 -0.356 -1.458; O 1.634 -0.545 -2.395; C 1.417 -2.063 1.592; N 0.034 -1.776 1.189; C -0.494 -2.898 0.401; C -0.797 -1.577 2.383; H 1.473 -2.981 2.209; H 1.815 -1.219 2.171; H 2.042 -2.195 0.699; H -1.522 -2.675 0.085; H -0.493 -3.836 0.990; H 0.122 -3.039 -0.497; H -0.799 -2.480 3.025; H -1.829 -1.352 2.081; H -0.413 -0.727 2.963", "notes_on_the_results": {"doubts": ["The double hybrid lies 1.69 eV outside the other functionals' range for the vertical ionisation energy. Either side may be wrong, as where one determinant describes a species badly."]}, "run_times": ["ωB97X-D3(BJ) relaxations of a neutral species, with its vibrations, and its single points in four functionals and with spin–orbit coupling, and its ions at that structure, its Hartree–Fock orbitals and its dipole in small fields, in PySCF (20 atoms): 1,047 s on 16 vCPUs (AMD EPYC).", "ωB97X-D3(BJ) single points of a neutral and its cation, with the neutral's Hartree–Fock orbitals and G0W0 levels, in PySCF (20 atoms): 286 s on 16 vCPUs (AMD EPYC)."]}